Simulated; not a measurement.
{"property": "XPS core-level shifts at a defect", "host": "4H-SiC", "formula": "SiC", "space_group": "P6_3mc", "defect": "an interstitial Ta", "symbol": "Ta_i(+1)", "charge": 1, "series": ["Core-level shifts of Ta in 4H-SiC", "Core-level shifts of the host's atoms around an interstitial guest in 4H-SiC"], "method": "Every value is calculated by DFT, and not measured, in the plane-wave PAW program VASP 6.6.1. The cell has 160 sites, on a lattice from r²SCAN in our DFT code, with one mean-value k-point, a cutoff of 410 eV and the PAW files C, Si_GW and Ta_pv. The start is the lowest state of this charge in an earlier search of many sites, shapes and spins, in r²SCAN and HSE06. Its relaxation is in the meta-GGA r²SCAN, as a closed shell. That state's bonds, charges and core levels are used to choose at most three atoms, within 5.5 Å of the defect. On that structure, r²SCAN, the screened hybrid HSE06 and the GGA PBEsol give each one's binding energy as the difference of two total energies (ΔSCF), without and with a whole core hole. Its electron leaves the cell, the valence electrons relax, and the atoms and the other core electrons are held. The hole has no spin, and there is no spin–orbit coupling. Such an energy holds a constant of the PAW file, so only its shift is given, from a reference in the same supercell. Our own code aligns each cell with the perfect one by its far atoms' core levels, and takes out the potential of a charged defect's images, as Kumagai and Oba's point charges (Phys. Rev. B 89, 195205) in the crystal's calculated static permittivity. Bader charges are from critic2, with the smooth valence density summed in the whole density's basins, so they can differ from all-electron ones. The warm-ups start from neutral atoms' density, which in a charged cell draws a harmless warning from VASP's mixer (BRMIX).", "definitions": "A positive shift is to a higher binding energy. It's that between two peaks of one sample, with one Fermi level, in the limit of few defects. A defect that moves the Fermi level also moves all the peaks together, which isn't counted. A charged defect's own potential is counted, with no screening by free carriers or by a nearby defect of the other sign. The initial-state part is from the Kohn–Sham core level in the ground state, and the screening part is the rest, which is negative where the electrons screen the hole better than at the reference. The final state is the one that an SCF with a closed shell reached, and there are no satellites, widths or intensities. Few atoms lie beside a dilute defect, so a shift doesn't show that its peak could be seen. A small v is a vacancy.", "lab_check": "This method missed its lab check, whose mark was a mean miss of 25%. On 36 shifts of a host's atom with one or two known bonds changed, r²SCAN's mean miss was 0.63 eV, or 56% of the measured shifts' mean size (59% in HSE06 and 52% in PBEsol). Of the 34 that were measured at 0.3 eV or more, it gave 33 the right sign and 1 almost no shift, but it gave the smaller shift of Si–H in silicon the wrong sign. All are lines of O, C, Si, Ge or As, so no metal's line was checked, and none was measured at a lone defect in a bulk crystal. They are of the same bond at a surface, at an interface or in a film, where its strain, screening and charge differ. Our shift was too large in 13 of the 14 where our defect was charged (mostly O–H), and too small in 15 of the 22 where it was neutral. On 6 shifts between two forms of a guest, mostly in heavily doped or implanted samples, r²SCAN's mean miss was 2.55 eV (89%), with every sign right. Most of that miss is from two shifts in SiO₂ between forms of opposite charge, which it made about 2.5 times too large.", "known_error": "In our tests in r²SCAN, a cell about twice as large moved 35 shifts at 16 charged defects by a mean 0.02 eV (1.5% of their mean size) and at most 0.08, and 12 shifts at 6 neutral ones by a mean 0.04 eV (6%) and at most 0.15, at a deep defect in silicon. A cutoff of 600 eV with harder PAW files for the light elements moved 20 shifts by a mean 0.01 eV (0.7%). Like atoms' core levels in the perfect cells differ by up to 0.04 eV, and mostly by under 0.01, so a shift of under 0.1 eV means little. Searching 47 defects again, with three times the random moves, found a state that was over 0.1 eV lower at 5 of their 154 stable charges (3%), all in oxides.", "notes": ["A list of an atom's neighbours stops at twelve or fourteen, and may skip mere contacts, so more atoms can lie within its range of lengths.", "In our test on one pair of gas molecules, the frozen core of this PAW file for Ta made the Ta 4f shift 16% larger than all-electron ΔSCF's in PySCF.", "In our tests on a few gas molecules, the frozen core of this PAW file for Si made Si 2p shifts about 10% larger than all-electron ΔSCF's in PySCF with bonds to F or Cl, and about 20% with bonds to O."], "lines": [{"line": "Ta 4f", "atom": "Ta1", "which": "the defect's own Ta", "neighbours_in_r²SCAN": "6 C at 2.12 to 2.47 Å and 6 Si at 2.26 to 2.65 Å", "Bader_charge_in_r²SCAN_e": 0.69, "against": "the line of Ta_Si(+1) in the same crystal", "shift_eV": {"r²SCAN": -2.63, "HSE06": -2.89, "PBEsol": -2.27}, "agreement_between_methods": "The three methods agree on the sign. They span 0.62 eV, or 24% of their mean size.", "parts_in_r²SCAN_eV": {"initial_state": -2.5, "screening": -0.13}, "alignment_and_images_included_in_r²SCAN_eV": 0.1, "reference_sites_in_r²SCAN": [{"neighbours": "4 C at 2.02 to 2.03 Å", "Bader_charge_e": 2.06}]}, {"line": "Si 2p", "atom": "Si5", "which": "the Si whose bonds the defect changes most, or one of several such, which is on or near a site of its own, 2.3 Å from the nearest part of the defect", "neighbours_in_r²SCAN": "3 C at 1.76 to 1.92 Å and 1 Ta at 2.26 Å", "Bader_charge_in_r²SCAN_e": 2.31, "against": "the line of Si on the same kind of site in the perfect crystal", "no_value": {"r²SCAN": "With the core hole, the far atoms feel about half of the usual charge or less, by a rough test of ours. So unless a filled defect level is only polarised, the valence band may have given the defect much of an electron, leaving a hole spread over the cell, whose energy this cell can't give."}}, {"line": "C 1s", "atom": "C2", "which": "the C whose bonds the defect changes most, or one of several such, which is on or near a site of its own, 2.1 Å from the nearest part of the defect", "neighbours_in_r²SCAN": "3 Si at 1.81 to 1.90 Å and 1 Ta at 2.12 Å", "Bader_charge_in_r²SCAN_e": -2.45, "against": "the line of C on the same kind of site in the perfect crystal", "shift_eV": {"r²SCAN": -0.02, "HSE06": -0.03, "PBEsol": 0.06}, "shift_from_the_mean_line_of_all_its_sites_eV": {"r²SCAN": -0.05, "HSE06": -0.05, "PBEsol": 0.03}, "agreement_between_methods": "The three methods agree that it's within 0.1 eV of zero. They span 0.09 eV.", "parts_in_r²SCAN_eV": {"initial_state": 0.54, "screening": -0.56}, "alignment_and_images_included_in_r²SCAN_eV": 0.43, "reference_sites_in_r²SCAN": [{"is_this_atom's": true, "share": 0.5, "neighbours": "4 Si at 1.88 to 1.90 Å", "Bader_charge_e": -2.73, "shift_from_the_mean_eV": -0.03}, {"share": 0.5, "neighbours": "4 Si at 1.89 Å", "Bader_charge_e": -2.73, "shift_from_the_mean_eV": 0.03}]}], "structure_in_r²SCAN": {"shape": "One Ta lies between the sites, with 6 C at 2.12 to 2.47 Å and 6 Si at 2.26 to 2.65 Å. Of the host's other atoms, these have drawn apart: Si–C from 1.90 to 2.64 Å.", "largest_force_eV_per_Å": 0.02, "triplet_above_the_closed_shell_at_this_structure_and_k_point_eV": 0.51, "nearest_and_most_shifted_atoms": {"columns": "atom, x, y and z (Å from the defect's middle), Bader charge (e), and initial-state shift (eV; C 1s, Si 2p and Ta 4f) from its own site in the perfect crystal, or for one of the defect's own atoms from its reference", "rows": ["Ta1 0.000 0.000 0.000 +0.69 -2.50", "C2 -1.453 -0.853 1.286 -2.45 +0.54", "C3 0.166 1.907 1.101 -2.58 +0.99", "C4 1.744 -0.817 1.100 -2.59 +0.98", "Si5 -1.574 -0.911 -1.346 +2.31 +0.48", "Si6 0.147 2.036 -0.998 +2.51 +0.88", "Si7 1.850 -0.893 -0.976 +2.51 +0.87", "C8 0.132 -1.747 -1.595 -2.62 +1.10", "C9 -1.447 0.987 -1.597 -2.62 +1.11", "C10 1.682 0.968 -1.531 -2.63 +1.08", "Si11 -1.499 0.988 1.733 +2.67 +0.45", "Si12 0.111 -1.798 1.739 +2.67 +0.43", "Si13 1.750 1.006 1.722 +2.73 +0.49", "Si14 -2.976 1.847 -0.890 +2.73 +0.44", "Si15 0.117 -3.502 -0.889 +2.73 +0.44", "C16 -2.968 1.856 1.003 -2.73 +0.42", "C17 -3.087 -1.783 -1.595 -2.77 +0.58"]}, "references": {"Ta_Si(+1)": "One Ta lies on a 4-fold site of Si, with 4 C at 2.02 to 2.03 Å. The site of Si that holds Ta is of kind 1 of 2, which has 4 C at 1.88 to 1.89 Å in the perfect crystal."}, "primitive_cell_Å": ["3.0779 0.0000 0.0000", "-1.5390 2.6655 0.0000", "0.0000 0.0000 10.0772"], "supercell_matrix": [[0, 4, 0], [2, -1, -1], [-5, -2, 0]], "nearest_image_Å": 12.3}, "run_times": ["r²SCAN relaxation in VASP, with core levels and a triplet's single point, 2 runs (160 to 161 atoms): 497 to 825 s each on 16 vCPUs (AMD EPYC).", "r²SCAN relaxation of the perfect cell in VASP, with core levels and Bader charges (160 atoms): 369 s on 16 vCPUs (AMD EPYC).", "r²SCAN single point in VASP, and its Bader charges in critic2, 3 runs (160 to 161 atoms): 141 to 228 s each on 16 vCPUs (AMD EPYC, Intel Xeon).", "r²SCAN single points without a core hole and with each, in VASP, from a semilocal warm-up, 4 runs (160 to 161 atoms): 379 to 930 s each on 16 vCPUs (AMD EPYC, Intel Xeon).", "HSE06 single point without a core hole, in VASP, from a semilocal warm-up, 3 runs (160 to 161 atoms): 460 to 651 s each on 16 vCPUs (AMD EPYC, Intel Xeon).", "HSE06 single point with a core hole, in VASP, from a semilocal warm-up, 5 runs (160 to 161 atoms): 641 to 755 s each on 16 vCPUs (AMD EPYC, Intel Xeon).", "PBEsol single points without a core hole and with each, in VASP, from a semilocal warm-up, 3 runs (160 to 161 atoms): 249 to 335 s each on 16 vCPUs (AMD EPYC, Intel Xeon).", "PBEsol single point without a core hole, in VASP, from a semilocal warm-up (160 atoms): 72 s on 16 vCPUs (AMD EPYC)."]}